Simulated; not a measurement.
{"formula": "Nb4Rh5Ga", "space_group": "Pmmm", "property": "Bader charges", "method": {"name": "r²SCAN, with Bader's analysis of the density", "program": "our DFT code", "known_error": "In our tests on over 100 crystals, our DFT code's and VASP's mean charges of an element differed by 0.01 e in the median, and by about 0.3 e at most, in perchlorates, where our DFT code's match a calculation with all the electrons."}, "notes": ["Sites are numbered by element in the order of the structure's list, and are given only where an element's atoms differ by 0.05 e or more.", "A Bader charge is not an oxidation state: in a salt it's usually smaller, and in an alloy it also counts how the atoms share the space.", "Our own script averages the atoms' charges, and gives any maximum of the density on a bond between two like atoms of a non-metal or metalloid to those atoms.", "Electrons between the atoms, as in an electride, count as an atom's unless the density has a maximum there."], "structure": {"cell": {"a": 2.85, "b": 3.775, "c": 14.246}, "sites": [["Nb", "2q", 0, 0, 0.0982], ["Nb", "2q", 0, 0, 0.302], ["Rh", "1f", 0.5, 0.5, 0], ["Rh", "2t", 0.5, 0.5, 0.2018], ["Rh", "2t", 0.5, 0.5, 0.4048], ["Ga", "1c", 0, 0, 0.5]], "relaxed_in": "r²SCAN", "starting_structure": "a calculated one from the Alexandria database"}, "values": {"mean_charges_e": {"Nb": 1.09, "Rh": -0.94, "Ga": 0.34}, "charges_of_unlike_sites_e": {"Nb1": 1.03, "Nb2": 1.15, "Rh1": -1.06, "Rh2": -1.05, "Rh3": -0.77}, "mean_basin_volumes_Å3": {"Nb": 13.4, "Rh": 17.4, "Ga": 12.7}}, "ground_state": {"method": "r²SCAN", "program": "our DFT code", "energy_above_hull_meV_per_atom": 63, "magnetic_order": "none"}, "run_times": {"this_property": ["Our DFT code, r²SCAN single point with Bader charges (10 atoms, 594 k-points): 46 s on 4 vCPUs (AMD EPYC)."]}}